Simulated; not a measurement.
{"formula": "BaSrCu4", "space_group": "Immm", "property": "orbital make-up of the electronic states", "method": {"name": "r²SCAN, with Löwdin's projections of the states", "program": "our DFT code", "known_error": "In our tests on 61 crystals, our DFT code and VASP agreed within 0.05 eV on a centre and 1 point on a share nine times in ten, but another choice of orbitals often changes a share by 10 to 60% of itself, and typically moves a centre by 0.1 eV, or by 0.3 for an early metal's d and 0.7 for a metal's p."}, "notes": ["Our DFT code projects the states on free atoms' orbitals, made orthogonal by Löwdin's method, and our own script averages over energy, so counts and shares are approximate.", "A shell's centre is the mean energy of the middle 80% of its filled states, over all its element's atoms, and its marks are the means around their 10% and 90% points. Its count includes its share of the bonds, so a formally empty shell has one too.", "Energies are from the Fermi level, and states are counted down to −12 eV, or −17 for Ba 5p. A shell may have gaps between its marks, so its centre is a mean and needn't be a level. Weight in a distant band can pull a mark far out, and the centre too.", "Densities of states are of both spins, and are converged to about 5%, except beside narrow peaks and in dips. Those at the Fermi level are averaged over about 0.1 eV, so beside a steep edge they take in its tail.", "The empty d shells of Ba and Sr are projected on for the shares, and not for the counts.", "The d shells of Ba and Sr are wide enough to take in part of the neighbours' states, so their weight at the Fermi level can be too high.", "These states are calculated without spin–orbit coupling, which would split Ba 5p."], "caution": "Some of these results are doubtful; see the notes after them.", "values": {"filled_shells": {"Ba 5p": {"electrons_per_atom": 6.0, "centre_eV": -13.77, "lower_mark_eV": -13.9, "upper_mark_eV": -13.5}, "Cu 3d": {"electrons_per_atom": 9.9, "centre_eV": -2.93, "lower_mark_eV": -3.6, "upper_mark_eV": -2.2}}, "states_at_the_fermi_level_per_eV_per_atom": 0.38, "mean_states_per_eV_per_atom_in_ranges_from_the_fermi_level": {"−1.5 to 0 eV": 0.34, "−0.3 to 0 eV": 0.31, "0 to 0.3 eV": 0.48, "0 to 1.5 eV": 0.69}, "shares_at_the_fermi_level_percent": {"Ba 5d": 27, "Sr 4d": 16, "Cu 3d": 10, "the rest": 48}, "states_at_the_fermi_level_per_eV_per_atom_of_its_element": {"Ba 5d": 0.6, "Sr 4d": 0.35, "Cu 3d": 0.055}}, "structure": {"cell": {"a": 4.285, "b": 7.434, "c": 8.764}, "sites": [["Ba", "2a", 0, 0, 0], ["Sr", "2c", 0.5, 0.5, 0], ["Cu", "8l", 0, 0.3335, 0.2462]], "relaxed_in": "r²SCAN", "starting_structure": "a calculated one from the Alexandria database"}, "ground_state": {"method": "r²SCAN", "program": "our DFT code", "energy_above_hull_meV_per_atom": 47, "magnetic_order": "none"}, "notes_on_the_results": {"notes": ["Within 1.5 eV of the Fermi level the density of states, per eV and atom and averaged over about 0.1 eV, is highest (1.03) at +1.45 eV. Within 1.5 eV of the Fermi level it is lowest (0.28) at −0.35 eV.", "The rest of the states lies in shells that aren't named, such as most elements' outer s, or in no orbital, as between the atoms. At the Fermi level it is so large that the named shells are a poor description. Most metals' empty p shells aren't projected on, so their neighbours' counts and shares take in part of that weight."]}, "run_times": {"this_property": ["Our DFT code, r²SCAN single point with density of states, 2 runs (6 atoms, 9×9×9 k-mesh, 17×17×17 k-mesh for the density of states): 32 to 34 s each on 16 vCPUs (AMD EPYC).", "Of these, the runs added for the analysis of the shells (methods run: r²SCAN) used 9.1 vCPU-minutes.", "Of these, the runs added for the analysis of the Fermi level (methods run: r²SCAN) used 8.5 vCPU-minutes.", "A calculation may also rest on runs that weren't added for it."]}}